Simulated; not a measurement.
{"formula": "ScZrPd2", "space_group": "P4/mmm", "property": "Bader charges", "method": {"name": "r²SCAN, with Bader's analysis of the density", "program": "our DFT code", "known_error": "In our tests on over 100 crystals, our DFT code's and VASP's mean charges of an element differed by 0.01 e in the median, and by about 0.3 e at most, in perchlorates, where our DFT code's match a calculation with all the electrons."}, "notes": ["A Bader charge is not an oxidation state: in a salt it's usually smaller, and in an alloy it also counts how the atoms share the space.", "Our own script averages the atoms' charges, and gives any maximum of the density on a bond between two like atoms of a non-metal or metalloid to those atoms.", "Electrons between the atoms, as in an electride, count as an atom's unless the density has a maximum there."], "caution": "The crystal's structure or ground state is in some doubt; see the notes after the results.", "structure": {"cell": {"a": 3.238, "c": 6.939}, "sites": [["Sc", "1a", 0, 0, 0], ["Zr", "1b", 0, 0, 0.5], ["Pd", "2h", 0.5, 0.5, 0.2363]], "relaxed_in": "r²SCAN", "starting_structure": "a calculated one from the Alexandria database"}, "values": {"mean_charges_e": {"Sc": 1.59, "Zr": 1.46, "Pd": -1.52}, "mean_basin_volumes_Å3": {"Sc": 10.6, "Zr": 15.2, "Pd": 23.5}}, "ground_state": {"method": "r²SCAN", "program": "our DFT code", "energy_above_hull_meV_per_atom": 57, "magnetic_order": "antiferromagnetic", "kind_of_order_is_decided_in_this_method": false}, "notes_on_the_results": {"notes": ["The remaining notes are on the crystal's structure and ground state.", "The magnetic order is undecided, since the lowest states are too close to rank with confidence. DFT often gives a metal weak moments that the real one lacks, so this one's may not be real."]}, "run_times": {"this_property": ["Our DFT code, r²SCAN single point with Bader charges (8 atoms, 1,452 k-points, spin-polarised): 33 s on 16 vCPUs (Intel Xeon)."]}}